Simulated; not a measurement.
{"formula": "TiNb11", "space_group": "Cmmm", "property": "optical response and colour of a metal", "method": {"name": "r²SCAN", "program": "dft", "known_error": "In our tests on 21 metals, its reflectance near 633 nm missed the measured one by 4 percentage points in the median, but by 19 to 28 in copper, TiN and AuAl₂, and in an earlier test by 38 in VN."}, "notes": ["The spectrum is that of independent particles, without local fields or spin–orbit coupling. The free electrons' damping isn't calculated, but taken as 0.1 eV. The transitions between bands are smeared by 0.1 eV, and their lifetimes, which would smooth peaks and dips, are left out.", "A reflectance is a flat surface's at normal incidence, and the colour is that of its mirror reflection in daylight. They and ε are means over polarisations. The film is free-standing and has that mean ε, and the sunlight is AM1.5G. The sphere is far smaller than the wavelength, and a value for a range is a mean over photon energy.", "The lowest plasmon is taken as the first energy at which ε₁ rises through zero with an ε₂ under 2, or under 5 if that zero is sharp. The strongest peak of energy loss can lie far higher. Over 8 eV ε₁ often grazes zero, so the plasmon can be many eV wide, and another zero could have counted. Its energy hasn't been tested against measurement."], "values": {"unscreened_plasma_energy_of_free_electrons_eV": 6.22, "least_unscreened_plasma_energy_over_polarisations_eV": 5.64, "polarisation_of_plasmon_and_onset": "along c", "lowest_plasmon_eV": 10.59, "interband_onset_eV": null, "reflectance_percent": {"450 nm": 56, "550 nm": 52, "633 nm": 55, "650 nm": 56}, "permittivity_at_633_nm": {"ε1": -3.3, "ε2": 16}, "interband_ε2": {"0.5 eV": 99, "0.75 eV": 28, "1 eV": 18, "1.25 eV": 16, "1.5 eV": 15, "2 eV": 16, "3 eV": 18, "5 eV": 17}, "plasmonic_quality_−ε1/ε2_at_633_nm": 0.2, "colour_CIELAB": {"L*": 78, "a*": 2, "b*": -3, "C*": 3}, "sunlight_absorbed_by_an_opaque_piece_percent": 30, "daylight_through_a_10_nm_film_percent": 24, "width_of_hyperbolic_range_eV": 0.0, "absorption_of_a_small_sphere_in_water_um2_per_um3": {"400 to 700 nm": 14, "700 to 1350 nm": 4.1}, "mean_interband_ε2_from_800_to_2500_nm": 27}, "structure": {"cell": {"a": 4.662, "b": 13.998, "c": 6.596}, "sites": [["Ti", "2a", 0, 0, 0], ["Nb", "2d", 0, 0, 0.5], ["Nb", "4i", 0, 0.3371, 0], ["Nb", "4j", 0, 0.3339, 0.5], ["Nb", "4l", 0, 0.5, 0.2542], ["Nb", "8n", 0, 0.1684, 0.2496]], "relaxed_in": "r²SCAN", "starting_structure": "a guess, made by putting other elements into another crystal's structure, and relaxing or resizing it with learned potentials"}, "ground_state": {"method": "r²SCAN", "program": "dft", "energy_above_hull_meV_per_atom": 11, "magnetic_order": "none"}, "notes_on_the_results": {"notes": ["The free electrons' plasma energy is 6.22 eV (5.8 along a, 5.6 along b and 7.1 along c). The plasmon is given for light polarised along c, where the crystal conducts best. That polarisation's ε₁ first rises through zero at 2.21 eV, but with an ε₂ of 18 that is too damped to count as a plasmon. The lowest zero that is sharp, or has little loss, is the plasmon at 10.59 eV.", "Up to 8 eV, the mean ε₂ of the transitions between bands has local peaks of 21 at 2.6 eV and 26 at 4.7 eV. For light polarised along c, the ε₂ of the transitions between bands is already over 1 at 0.3 eV, the lowest energy that is looked at, so no onset is given. A clear window, in which it stays under 1 just above the plasmon, is looked for only where the plasmon lies under 5 eV.", "Between 0.5 and 5 eV, a small sphere of it in water absorbs with its most prominent peak at 4.04 eV, where its cross-section for each volume is 25 μm² per μm³ and ε is 1.5 + 16i. The sphere's plasmon needs ε₁ near −3.5 and a small ε₂.", "From 3.58 eV to 3.67 eV, ε₁ is negative for one polarisation and positive for another, and that is the widest of several such stretches. But to count as hyperbolic it has to be larger in size than ε₂ in both, and no such range is 0.05 eV wide. Within that stretch it comes nearest at 3.62 eV, where ε is 0.24 + 15i along a, 0.05 + 15i along b and −0.25 + 15i along c."]}, "run_times": {"this_property": ["r²SCAN single point with independent-particle optics (12 atoms, 320 k-points, 124 empty bands): 86 min on 4 vCPUs (AMD EPYC)."]}}